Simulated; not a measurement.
{"formula": "CuTa2S4", "space_group": "P3m1", "property": "orbital make-up of the electronic states", "method": {"name": "r²SCAN+rVV10, with Löwdin's projections of the states", "program": "our DFT code", "known_error": "In our tests on 61 crystals, our DFT code and VASP agreed within 0.05 eV on a centre and 1 point on a share nine times in ten, but another choice of orbitals often changes a share by 10 to 60% of itself, and typically moves a centre by 0.1 eV, or by 0.3 for an early metal's d and 0.7 for a metal's p."}, "notes": ["Our DFT code projects the states on free atoms' orbitals, made orthogonal by Löwdin's method, and our own script averages over energy, so counts and shares are approximate.", "A shell's centre is the mean energy of the middle 80% of its filled states, over all its element's atoms, and its marks are the means around their 10% and 90% points. Its count includes its share of the bonds, so a formally empty shell has one too.", "Energies are from the Fermi level, and states are counted down to −12 eV, or −17 for Ta 5d and S 3p. A shell may have gaps between its marks, so its centre is a mean and needn't be a level. Weight in a distant band can pull a mark far out, and the centre too.", "Densities of states are of both spins, and are converged to about 5%, except beside narrow peaks and in dips. Those at the Fermi level are averaged over about 0.1 eV, so beside a steep edge they take in its tail.", "The rest of the states lies in shells that aren't named, such as most elements' outer s, or in no orbital, as between the atoms. Most metals' empty p shells aren't projected on, so their neighbours' counts and shares take in part of that weight.", "These states are calculated without spin–orbit coupling, which would split Ta 5d."], "values": {"filled_shells": {"Cu 3d": {"electrons_per_atom": 9.7, "centre_eV": -2.85, "lower_mark_eV": -5.0, "upper_mark_eV": -1.7}, "Ta 5d": {"electrons_per_atom": 3.9, "centre_eV": null, "lower_mark_eV": null, "upper_mark_eV": -0.3}, "S 3p": {"electrons_per_atom": 4.5, "centre_eV": -4.11, "lower_mark_eV": -6.7, "upper_mark_eV": -1.7}}, "states_at_the_fermi_level_per_eV_per_atom": 0.31, "mean_states_per_eV_per_atom_in_ranges_from_the_fermi_level": {"−1.5 to 0 eV": 0.39, "−0.3 to 0 eV": 0.49, "0 to 0.3 eV": 0.24, "0 to 1.5 eV": 0.095}, "shares_at_the_fermi_level_percent": {"Ta 5d": 71, "S 3p": 19, "Cu 3d": 3, "the rest": 6}, "states_at_the_fermi_level_per_eV_per_atom_of_its_element": {"Cu 3d": 0.076, "Ta 5d": 0.78, "S 3p": 0.1}}, "structure": {"cell": {"a": 3.348, "c": 12.685}, "sites": [["Cu", "1a", 0, 0, 0], ["Ta", "1a", 0, 0, 0.226], ["Ta", "1b", "1/3", "2/3", 0.7053], ["S", "1a", 0, 0, 0.5863], ["S", "1a", 0, 0, 0.8282], ["S", "1b", "1/3", "2/3", 0.0997], ["S", "1b", "1/3", "2/3", 0.3457]], "relaxed_in": "r²SCAN+rVV10", "starting_structure": "a calculated one, made by putting other elements into a structure from the Materials Project or the Crystallography Open Database and relaxing it with the learned potential PET-OMat"}, "ground_state": {"method": "r²SCAN+rVV10", "program": "our DFT code", "energy_above_hull_meV_per_atom": 30, "magnetic_order": "none"}, "notes_on_the_results": {"notes": ["Part of Ta 5d lies far down, among the s bands, which pull its lower mark down to −9.8 eV, and can pull its centre too, which comes out at −3.31 eV, so neither is given as a value.", "Within 1.5 eV of the Fermi level the density of states, per eV and atom and averaged over about 0.1 eV, is highest (0.76) at −0.40 eV. It stays above half of that from −0.62 to −0.08 eV. Unaveraged, it is under 0.002, as in a gap or a very light band, from about +1.43 to +1.68 eV."]}, "run_times": {"this_property": ["Our DFT code, r²SCAN+rVV10 single point with density of states (7 atoms, 432 k-points, 3,174-point k-mesh for the density of states): 24 s on 16 vCPUs (AMD EPYC)."]}}